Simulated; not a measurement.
{"material": "amorphous Ge₃₀As₂₁Te₂₇S₂₂", "family": "selector and phase-change alloys", "design": {"base": "Ge", "second": "Te", "second_percent": 27, "third": "As", "third_percent": 21, "fourth": "S", "fourth_percent": 22}, "nominal_atomic_percent": {"As": 21.0, "Ge": 30.0, "S": 22.0, "Te": 27.0}, "method": "A learned potential (a NEP) cooled 6 melts of about 100 atoms (starting temperature 1200 K) at 0.7 K/ps, under 0.3 GPa, and another, PET-MAD, annealed them. r²SCAN+rVV10 then relaxed each glass's atoms and volume at 0 K. The melts were cooled under a load, which was chosen to bring six trial glasses near their measured densities. So fast a quench leaves more disorder than a real glass has, and the composition may really crystallise or unmix. VASP then calculated the cells in r²SCAN+rVV10 at one k-point, without spin. A cell counts as relaxed if no force is over 0.15 eV/Å. A learned potential proposes how the ions follow a strain or a field, and directions in which it slides are pinned. That can leave one cell's modulus a fifth too high. The moduli are Voigt's averages, an upper bound. Neighbours are counted within 0.4 Å of the sum of their covalent radii but not across four-membered rings, and their means are over the atoms. The mean bond length averages each kind of bond's median. The formation energy is from the elements' crystals and molecules, whose runs had their own cutoff and k-meshes, with no correction. The electrons' responses are plain r²SCAN's. The spectrum is of independent electrons on a finer mesh, with the empty bands raised by HSE06's shift. Tauc's line is fitted where α is 100,000 to 400,000 per cm. The index is at 1550 nm, from that spectrum alone. The index leaves out the defects' absorption, below the Tauc gap or under 0.25 eV in r²SCAN. A nearly gapless cell's index can be a fifth from the others'.", "check_against_measurements": {"summary": "Against measurements on chalcogenide films and glasses, this method's mean error, and its root-mean-square error in a change, were: density 3% low and 4% (32 cases, and 1 with no value); Young's modulus 14% low and 20% (32 cases); index 7% high and 11% (18 cases); dielectric constant κ 4% high and 24% (8 cases, and 2 with no value); Tauc gap 22% low and 29% (27 cases). Over amorphous materials of all sorts, they were 1% high and 2% for 50 bond lengths, and 1% high and 13% for 53 coordination numbers. Between like materials the Tauc gap did no better than predicting no change. There were too few cases to judge dielectric constant κ. No formation energy or thermal conductivity was compared.", "properties": {"density": {"bar": "met", "least_change_taken_as_resolved": "10%"}, "Young's modulus": {"bar": "missed, with an error in a change of 20%, against a bar of 13% and 44% for predicting no change", "least_change_taken_as_resolved": "22%"}, "refractive index": {"bar": "missed, with an error in a change of 11%, against a bar of 3.5% and 22% for predicting no change", "least_change_taken_as_resolved": "13%"}, "mean bond length": {"bar": "missed, with an error in a change of 2.7% among films, against a bar of 2% and 22% for predicting no change", "least_change_taken_as_resolved": "4%"}, "mean coordination number": {"bar": "missed, with an error in a change of 13% (15% among films), against a bar of 10% and 69% for predicting no change", "least_change_taken_as_resolved": "17%"}}, "failed": {"Tauc gap, between like materials": "an error in a change of 29%, against a bar of 9% and 24% for predicting no change"}}, "remarks": ["Tauc's line is fitted to the cells' mean r²SCAN spectrum of independent electrons, raised by that much, where α is 100,000 to 400,000 cm⁻¹."], "density_g_per_cm3": {"mean": 4.544, "standard_error": 0.025, "cells": 6}, "youngs_modulus_gpa": {"mean": 23.18, "standard_error": 0.96, "cells": 6}, "refractive_index": {"mean": 3.47, "standard_error": 0.104, "cells": 4}, "static_dielectric_constant": {"mean": 16.787, "standard_error": 2.287, "cells": 2}, "tauc_gap_ev": {"mean": 0.843, "standard_error": 0.123, "cells": 4}, "mean_coordination": {"mean": 2.813, "standard_error": 0.008, "cells": 6}, "mean_bond_length_angstrom": {"mean": 2.48, "standard_error": 0.003, "cells": 6}, "formation_energy_ev_per_atom": {"mean": -0.032, "standard_error": 0.003, "cells": 6}, "reuss_lower_bound_on_youngs_modulus_gpa": 21.145, "neighbours": {"As": {"As": {"number": 1.206, "median_distance_angstrom": 2.492}, "Ge": {"number": 0.944, "median_distance_angstrom": 2.483}, "S": {"number": 0.19, "median_distance_angstrom": 2.276}, "Te": {"number": 0.667, "median_distance_angstrom": 2.64}}, "Ge": {"As": {"number": 0.661, "median_distance_angstrom": 2.483}, "Ge": {"number": 0.422, "median_distance_angstrom": 2.515}, "S": {"number": 1.389, "median_distance_angstrom": 2.265}, "Te": {"number": 1.294, "median_distance_angstrom": 2.634}}, "S": {"As": {"number": 0.182, "median_distance_angstrom": 2.276}, "Ge": {"number": 1.894, "median_distance_angstrom": 2.265}}, "Te": {"As": {"number": 0.519, "median_distance_angstrom": 2.64}, "Ge": {"number": 1.438, "median_distance_angstrom": 2.634}, "Te": {"number": 0.235, "median_distance_angstrom": 2.82}}}, "spectrum": {"note": "Near and below the gap it includes the defect states that so fast a quench leaves.", "photon_energy_ev": [0.3, 0.8, 1.3, 1.8, 2.3, 2.8, 3.3, 3.8], "epsilon_2": [0.0, 0.033, 2.573, 6.014, 8.535, 9.71, 10.39, 10.827]}, "notes_on_the_results": {"remarks": ["Cell 2 gave no response to a field. Its Born charges missed their sum rule by over 0.1 e an atom, as a stalled run's can, and it is left out.", "Cell 4 gave no response to a field. The electrons didn't reach self-consistency.", "HSE06's highest filled and lowest empty levels at Γ, which may be a defect's, lie 0.89, 1.03, 1.03, 1.20 eV apart in the cells. It puts the six levels on each side of the gap 0.39 eV further apart, on average, than r²SCAN does.", "The cells' own indices are 3.757, 3.348, 3.319, 3.439, and those cells' mean density is 4.551 g/cm³."]}, "run_times": ["melt and quench on a learned NEP in LAMMPS, and an anneal on PET-MAD-S 1.6, 6 runs (96 to 104 atoms): 810 to 995 s each on 4 vCPUs (Intel Xeon).", "r²SCAN+rVV10 relaxation in VASP, 6 runs (96 to 104 atoms): 503 to 1,821 s each on 16 vCPUs (AMD EPYC, Intel Xeon).", "r²SCAN response to a field in VASP, 3 runs (96 to 104 atoms): 1,148 to 4,193 s each on 16 vCPUs (AMD EPYC, Intel Xeon).", "r²SCAN+rVV10 force constants in VASP, 2 runs (96 atoms): 374 to 531 s each on 16 vCPUs (AMD EPYC, Intel Xeon).", "r²SCAN+rVV10 elastic constants in VASP, 6 runs (96 to 104 atoms): 793 to 1,221 s each on 16 vCPUs (AMD EPYC, Intel Xeon).", "HSE06 levels in VASP, 4 runs (96 to 104 atoms): 132 to 267 s each on 16 vCPUs (AMD EPYC, Intel Xeon).", "r²SCAN optical spectrum in VASP, 4 runs (96 to 104 atoms): 428 to 819 s each on 16 vCPUs (AMD EPYC, Intel Xeon).", "r²SCAN response to a field in VASP, with no result: 9,980 s on 16 vCPUs (AMD EPYC)."]}